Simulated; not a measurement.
{"film": "amorphous In–Ga–Zn oxide (In:Ga:Zn = 5:1:6)", "defect": "an oxygen vacancy", "method": "Plane-wave PAW DFT in VASP 6.6.1, with the potentials In_d, Ga_d_GW, Zn, O and H, at 450 eV, in a periodic amorphous cell of about 72 metal atoms, made self-consistent at the one k-point (¼, ¼, ¼). Each run begins with a rough one in PBEsol, which in a charged cell gives a BRMIX warning, as it starts from neutral atoms. Every run is a single point at a structure that r²SCAN relaxed in our DFT code, in a cell that a learned potential had quenched. A defect's structure is a minimum from a search about one site. It needn't be the lowest there, nor its charge the stable one. The cell has one defect for about 100 O, and a uniform background cancels any charge. Its O are matched to the perfect film's by the least movement, which also names any vacant site, and a distance from the defect is from the nearest of that site and its H. r²SCAN and LAK are meta-GGAs, and HSE06 is a screened hybrid. A hyperfine coupling, as ESR or ENDOR sees it, is between the cell's one unpaired electron and a nucleus, with the atoms at rest, scalar relativity and no spin–orbit coupling. It has an isotropic (Fermi contact) part and a dipolar one, and its principal values include both. The core's polarisation is included for O, and left out for the metals. The nuclear g-factors are 5.586 for ¹H, −0.758 for ¹⁷O, 1.231 for ¹¹⁵In, 1.344 for ⁶⁹Ga and 0.350 for ⁶⁷Zn, from PySCF's table. An atom's spin is that within its own sphere, so the atoms' spins add up to less than one, and H's small sphere holds only about 37% of a neutral H atom's. The spread is the share of the atoms over which the spin lies, by the participation ratio of their spins' sizes. The pattern's standard deviation is that in field of all the ESR lines together, resolved splittings included, from the couplings of all the cell's In, Ga and H, taken as those isotopes, over all directions, at a g of 2 and in a much greater field. It isn't one line's width, and where one nucleus gives most of it, ESR may see separate lines. In, Ga and Zn count as bonded to O within 2.65, 2.35 and 2.5 Å, and to H within 2.45, 2.2 and 2.25, and H to O within 1.3.", "film's_making": "The film is modelled by 7 cubic, periodic and stoichiometric cells of 162 atoms, with no surface and no hydrogen of their own. A learned potential cooled each from a melt, at 10 K/ps from 1,900 to 700 K, at no pressure. 1 more of this film's cells was dropped for beginning to crystallise. r²SCAN relaxed the cells to zero pressure, though a cube keeps a shear stress of about 1 GPa, and aged them: it put a vacancy (neutral, and +2) or a proton at each O, or a hydride beside each metal atom, relaxed, undid that and relaxed again, and kept any form that was over 0.04 eV lower with no O–O or metal–metal bond. A wider search can still find lower ones. A sputtered or ALD film isn't made so, and its structure may differ.", "known_errors": "Such a form is almost never the stable one, and many sites have none. Of about 2,100, 99% lay over the mean of the two neighbouring charges in HSE06, and a neutral H atom by 1.7 to 3.2 eV. In eight small radicals in r²SCAN, each element's largest principal values were on average within 3% of those of PySCF with all electrons. In another, whose spin lies in a p orbital of O, r²SCAN's isotropic part there was 50% too large, and HSE06's 4%. At a Zn with spin in its d shell, the core's term that is left out can exceed the isotropic coupling. In six defects' cells in r²SCAN, four k-points moved the largest isotropic coupling by at most 3%, though in three the gap closed, so a larger cell, which wasn't tried, might not hold the electron so. LAK's and HSE06's values are at r²SCAN's structure, and would differ at their own. No second code has repeated a film.", "lab_check": "Against the largest principal values at ten nuclei, of interstitial Zn in ZnSe, H in CaF₂, muonium in MgO and the radicals ZnH, GaO and InO, HSE06's median miss was 5%, with eight within 30%, which passes our bars of 15% and three quarters. r²SCAN's was 5%, and LAK's 6%. But the only Ga and In among them, in GaO and InO, were 46 and 68% too small in HSE06, 30 and 44% in r²SCAN, and 10 and 12% in LAK. We found no measured coupling of a vacancy, or in a film.", "series": "Hyperfine couplings: oxygen vacancies in amorphous In–Ga–Zn oxide (In:Ga:Zn = 5:1:6)", "cell": {"name": "cell 7, site 139", "atoms_with_no_defect": "In30 Ga6 Zn36 O90", "side_Å": 12.73, "film's_density_g/cm³": 6.14}, "charge": "+1", "metals_about_the_vacant_site_in_the_perfect_film": "InGaZn2", "atoms_within_4_Å_of_the_defect_or_described_below,_by_their_numbers_in_this_cell,_xyz_in_Å": "the vacant site: 0.00 0.00 0.00; Ga 30: -0.54 -0.84 -1.40; Zn 54: -1.00 0.00 1.50; Zn 58: 1.69 0.99 0.50; O 139: 1.86 -0.49 1.71; O 99: 0.69 -0.10 -2.48; In 24: 1.17 -2.25 0.71; O 130: -0.03 -2.60 -1.09; O 154: -0.57 -1.96 1.97; O 143: -2.25 -0.45 -1.90; O 138: -2.87 -0.32 1.07; O 131: 1.27 2.63 1.29; O 145: 3.09 0.73 -0.73; O 86: -0.33 0.66 3.20; Zn 60: 0.06 1.89 -2.71; O 90: 2.65 -2.42 -0.71; Zn 50: -3.42 -1.27 -0.55; Zn 41: 0.76 -0.99 3.52; In 25: 2.89 -0.77 -2.23; O 118: 1.46 2.98 -1.91; O 129: -1.70 2.67 -2.16; In 23: -2.35 3.19 -0.16; O 78: -2.48 2.48 1.90", "about_this_form": ["A wider search in r²SCAN has since found a lower form at this site and charge.", "The perfect film here is a lower form of the cell, to which the search for this defect led."], "electrons": "one more than O²⁻, OH⁻, H⁻ and H₂ need", "spin's_spread": {"r²SCAN": 0.083, "LAK": 0.082, "HSE06": 0.071}, "atom_with_the_most_spin_in_its_sphere": {"r²SCAN": "Ga 30", "LAK": "Ga 30", "HSE06": "Ga 30"}, "nuclei,_which_are_any_H_and_the_atoms_with_the_most_spin_or_contact_density": [{"nucleus": "⁶⁹Ga of atom 30", "neighbours": "O at 1.80, 1.82 and 1.86 Å; nearest metal Zn at 3.03 Å", "from_the_defect_Å": 1.72, "in_the_perfect_film": "O at 1.81, 1.82, 1.84 and 1.87 Å; nearest metal In at 3.03 Å", "moved_from_there_Å": 0.15, "spin_in_s,_p_and_d": {"r²SCAN": "0.031 0.063 0.013", "LAK": "0.031 0.063 0.013", "HSE06": "0.033 0.066 0.015"}, "isotropic_coupling_MHz": {"r²SCAN": 574, "LAK": 578, "HSE06": 599}, "principal_values_MHz": {"r²SCAN": [527, 529, 667], "LAK": [527, 529, 680], "HSE06": [550, 551, 695]}}, {"nucleus": "⁶⁷Zn of atom 54", "neighbours": "O at 1.94, 1.95 and 2.06 Å; nearest metal Zn at 2.85 Å", "from_the_defect_Å": 1.8, "in_the_perfect_film": "O at 1.92, 1.95, 1.96 and 2.16 Å; nearest metal Zn at 2.89 Å", "moved_from_there_Å": 0.16, "spin_in_s,_p_and_d": {"r²SCAN": "0.025 0.035 0.011", "LAK": "0.024 0.036 0.011", "HSE06": "0.027 0.037 0.009"}, "isotropic_coupling_MHz": {"r²SCAN": 111, "LAK": 102, "HSE06": 117}, "principal_values_MHz": {"r²SCAN": [102, 105, 126], "LAK": [92, 95, 117], "HSE06": [108, 110, 132]}}, {"nucleus": "¹⁷O of atom 99", "neighbours_(and_how_many_O_each_metal_has)": "Ga at 1.80 Å (3 O), Zn at 2.10 Å (4 O), In at 2.32 Å (6 O), In at 2.34 Å (6 O)", "from_the_defect_Å": 2.58, "in_the_perfect_film": "Ga at 1.81 Å (4 O), Zn at 2.13 Å (4 O), In at 2.18 Å (6 O), In at 2.30 Å (6 O)", "moved_from_there_Å": 0.22, "spin_in_s,_p_and_d": {"r²SCAN": "0.003 0.051 0.000", "LAK": "0.003 0.053 0.000", "HSE06": "0.003 0.050 0.000"}, "isotropic_coupling_MHz": {"r²SCAN": -26.4, "LAK": -28.4, "HSE06": -27.3}, "principal_values_MHz": {"r²SCAN": [-16.1, -16.3, -46.9], "LAK": [-18.1, -18.7, -48.5], "HSE06": [-17.0, -17.1, -47.9]}}, {"nucleus": "¹⁷O of atom 130", "neighbours_(and_how_many_O_each_metal_has)": "Ga at 1.86 Å (3 O), Zn at 1.98 Å (4 O), Zn at 2.19 Å (4 O), In at 2.19 Å (5 O)", "from_the_defect_Å": 2.81, "in_the_perfect_film": "Ga at 1.87 Å (4 O), Zn at 1.95 Å (4 O), Zn at 2.08 Å (4 O), In at 2.24 Å (6 O)", "moved_from_there_Å": 0.07, "spin_in_s,_p_and_d": {"r²SCAN": "0.003 0.045 0.000", "LAK": "0.003 0.046 0.000", "HSE06": "0.003 0.045 0.000"}, "isotropic_coupling_MHz": {"r²SCAN": -24.9, "LAK": -27.4, "HSE06": -26.4}, "principal_values_MHz": {"r²SCAN": [-15.7, -15.8, -43.3], "LAK": [-18.5, -18.6, -45.1], "HSE06": [-16.8, -17.1, -45.2]}}, {"nucleus": "⁶⁷Zn of atom 58", "neighbours": "O at 1.87, 1.88 and 1.92 Å; nearest metal Zn at 3.03 Å", "from_the_defect_Å": 2.02, "in_the_perfect_film": "O at 1.90, 1.92, 1.96 and 1.99 Å; nearest metal Zn at 3.07 Å", "moved_from_there_Å": 0.07, "spin_in_s,_p_and_d": {"r²SCAN": "0.003 0.012 0.011", "LAK": "0.001 0.012 0.013", "HSE06": "0.004 0.014 0.009"}, "isotropic_coupling_MHz": {"r²SCAN": 10.7, "LAK": 2.5, "HSE06": 14.3}, "principal_values_MHz": {"r²SCAN": [6.4, 7.6, 18.2], "LAK": [-0.9, -2.2, 10.6], "HSE06": [10.1, 11.1, 21.7]}}, {"nucleus": "¹¹⁵In of atom 24", "neighbours": "O at 2.02, 2.06, 2.14, 2.17 and 2.19 Å; nearest metal Ga at 3.07 Å", "from_the_defect_Å": 2.64, "in_the_perfect_film": "O at 2.07, 2.08, 2.18, 2.18, 2.24 and 2.46 Å; nearest metal Ga at 3.03 Å", "moved_from_there_Å": 0.18, "spin_in_s,_p_and_d": {"r²SCAN": "-0.002 -0.002 0.002", "LAK": "-0.002 -0.002 0.002", "HSE06": "-0.002 -0.001 0.002"}, "isotropic_coupling_MHz": {"r²SCAN": -48.9, "LAK": -57.8, "HSE06": -38.6}, "principal_values_MHz": {"r²SCAN": [-43.8, -50.4, -52.6], "LAK": [-52.1, -59.5, -61.9], "HSE06": [-32.0, -40.9, -42.9]}}], "ESR_pattern's_standard_deviation_mT": {"whole": {"r²SCAN": 24.0, "LAK": 24.3, "HSE06": 24.7}, "without_the_nucleus_that_adds_most": {"r²SCAN": 6.6, "LAK": 6.8, "HSE06": 5.7}}, "run_times": ["r²SCAN single point with spin, and hyperfine couplings, in VASP (161 atoms): 1,758 s on 16 vCPUs (AMD EPYC).", "LAK single point with spin, and hyperfine couplings, in VASP (161 atoms): 2,363 s on 16 vCPUs (AMD EPYC).", "HSE06 single point with spin, and hyperfine couplings, in VASP (161 atoms): 2,996 s on 32 vCPUs (Intel Xeon)."]}